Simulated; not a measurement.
{"formula": "BiInS3", "space_group": "Pnma", "property": "surface energy and band edges", "of": {"face": "(1 0 3)", "termination": "BiS, with S at 2.11 Å, 3 S at 2.38 Å, InS at 2.62 Å and BiIn at 3.63 Å beneath it as cut"}, "method": {"name": "r²SCAN+rVV10 on a slab, with HSE06 for the band edges that are marked so", "program": "dft", "known_error": "In our tests on ten faces, ionisation energies were on average 0.4 eV off in HSE06 and 0.8 in r²SCAN, and up to 1.1 and 1.7 too low (MgO), and seven faces' affinities 0.3 and 0.4 eV off on average, and up to 0.9 and 1.2; the surface energy is untested."}, "notes": ["The band edges are the crystal's own, and leave out the face's states in the gap.", "The cut isn't flat, but goes round some atoms.", "The cut breaks 5.0 Bi–S (3.02 Å) bonds per nm², besides 6.6 Bi–S (3.09 Å) contacts, for the two new faces together.", "The slab is bare and stoichiometric. A learned potential (PET-OMat) chose its cut and starting positions, from which r²SCAN+rVV10 relaxed it, with its middle held. A reconstruction may have been missed.", "The remaining notes are on the crystal's structure and ground state.", "Without spin–orbit coupling, the gap in r²SCAN+rVV10 of a compound of Pb, Bi or Po can be far wider than the real one, as it is in PbTe and Bi₂Te₃.", "With spin–orbit coupling a gap in r²SCAN+rVV10 is usually too narrow, so it needn't be nearer the real one than the gap without."], "caution": "Some of these results are doubtful; see the notes after them.", "structure": {"cell": {"a": 9.333, "b": 3.903, "c": 13.11}, "sites": [["Bi", "4c", 0.0166, 0.25, 0.155], ["In", "4c", 0.1571, 0.25, 0.5428], ["S", "4c", 0.1605, 0.25, 0.9776], ["S", "4c", 0.3053, 0.25, 0.7095], ["S", "4c", 0.4965, 0.25, 0.1153]], "relaxed_in": "r²SCAN+rVV10", "starting_structure": "a calculated one from the Alexandria database", "slab": {"atoms": 100, "thickness_A": 19.8, "surface_cell": {"a": 3.9, "b": 30.92, "gamma": 90.0}}}, "values": {"surface_energy_J_per_m2": 0.49, "ionisation_energy_eV": 5.62, "electron_affinity_eV": 3.89, "ionisation_energy_hse06_eV": 5.82, "electron_affinity_hse06_eV": 3.65, "gap_at_face_eV": 0.75, "filled_surface_states_above_valence_top_eV": 0.18, "empty_surface_states_below_conduction_bottom_eV": 0.8, "tensile_surface_stress_averaged_over_directions_N_per_m": 0.2, "outer_atoms_move_out_from_slab_middle_A": {"S": 0.35, "Bi": -0.03}}, "ground_state": {"method": "r²SCAN+rVV10", "program": "dft", "energy_above_hull_meV_per_atom": 0, "magnetic_order": "none"}, "notes_on_the_results": {"notes": ["The gap at the face isn't converged with thickness: a thinner slab's is at most 0.11 eV.", "The values leave out spin–orbit coupling, which takes the crystal's gap from 1.73 to 1.41 eV, and can move both band edges.", "Another cut of this face gives 0.44 J/m².", "The remaining notes are on the crystal's structure and ground state.", "Learned potentials relaxed some other structures of this formula and put them higher, and DFT didn't calculate them, so one may still be lower."]}, "run_times": {"this_property": ["The learned potential PET-OMat, first guess at the structure, which DFT may not use (20 atoms): 13 s on 4 vCPUs (AMD EPYC).", "The learned potential PET-OMat, screening and relaxations of candidate slabs, 3 runs (at most 128 atoms): from 1.9 min (1 face) to 4.1 min (13 faces) on 16 vCPUs, summing to 10 min.", "r²SCAN+rVV10 relaxation in a fixed cell, 8 runs (cell with vacuum): from 13 s (20 atoms, 10 k-points, 6 steps) to 2.3 min (100 atoms, 6 k-points, 7 steps) on 16 vCPUs (AMD EPYC), summing to 8.6 min.", "r²SCAN+rVV10 single point, 5 runs (20 atoms): from 14 s (30 k-points) to 32 s (18 k-points, cell with vacuum) on 4 vCPUs (AMD EPYC), summing to 96 s.", "r²SCAN+rVV10 single point, 11 runs: from 11 s (40 atoms, 4 k-points, cell with vacuum) to 1.7 min (100 atoms, 8 k-points, cell with vacuum) on 16 vCPUs, summing to 6.8 min.", "r²SCAN+rVV10 single point with band energies, 4 runs (cell with vacuum): from 44 s (40 atoms, 18 k-points, bands at 21 k-points) to 2.9 min (100 atoms, 6 k-points, bands at 16 k-points) on 16 vCPUs (AMD EPYC), summing to 6.6 min.", "r²SCAN+rVV10 single point with band energies, 2 runs (20 atoms, 24 k-points, bands at 1 k-point): 12 to 13 s each on 4 vCPUs (AMD EPYC).", "HSE06 single point with band energies (20 atoms, 24 k-points, bands at 3 k-points): 22 s on 32 vCPUs (AMD EPYC).", "HSE06 single point, 3 runs (cell with vacuum): from 3.1 min (20 atoms, 8 k-points) to 53 min (60 atoms, 4 k-points) on 16 vCPUs, summing to 68 min.", "HSE06 single point (60 atoms, 5 k-points, cell with vacuum): 86 min on 32 vCPUs (AMD EPYC).", "Together these used 73 vCPU-hours.", "These runs were for 4 cuts of its faces together."]}}